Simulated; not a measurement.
{"material": "amorphous Al₀.₈Ge₀.₂O₁.₆ on Ge", "family": "amorphous insulators on silicon, germanium and other cubic channels", "design": {"channel": "Ge", "host": "Al", "guest": "Ge", "share": 0.2, "nitrogen": 0}, "what": "one cell of amorphous Al₀.₈Ge₀.₂O₁.₆", "formula": "Al36Ge9O72", "method": "Quenched from the melt with the learned potential PET-MAD, which also gave the vibrations, and relaxed with its cell in r²SCAN (our DFT code). The gap with vibrations is from one snapshot, so its difference from the gap at rest is noisy. A gap is at Γ. It passes over one filled level for every 20 anions, and up to as many empty ones that are spread over fewer than ten atoms. Our DFT code is version 0.2.0, and VASP is version 6.6.1, in our patched build r10. PET-MAD gives forces in two ways, as the gradient of its energy and by a quicker direct prediction, which needn't agree with it. This cell was quenched with the gradient, and the glasses in the method's own check against measurements with the direct forces. The optical permittivity is from r²SCAN in VASP.", "check_against_measurements": {"summary": "This method failed its check, against internal photoemission from one group on 12 channels and photoemission from seven groups on silicon. Between channels, a change in the insulator's conduction edge over the channel's valence edge was 0.68 eV off (root mean square), where 0.5 was allowed and predicting no change gives 0.70. A change of insulator was 0.69 eV off for electrons, against 0.64, and 0.87 for holes, against 0.92. Without silica, both were about twice as far off as predicting no change. Against internal photoemission, the conduction edges of insulators other than silica lay 0.5 eV too low on silicon, on average, and 0.5 eV too high on germanium. Barriers for holes were 0.7 eV too high on average, and Al₂O₃'s and HfO₂'s on silicon 0.9 to 2.3 eV too high. Nine of the alloy channels weren't compared, SiGe among them. The channel's gap, which the barrier for electrons subtracts, is unchecked, as are the density, the permittivity and the bonds.", "properties": {}}, "caveats": ["By our own rule, a cell is partly crystallised if its cations' strongest Bragg peak is over half a perfect crystal's. Glassy ones have 0.15 to 0.4 of it, and some lie between.", "The hybrid's gaps of these glasses can miss those of real films by about 2 eV either way. Silica's is 9.9 eV against a measured 8.9 (Afanas'ev and Stesmans, 2000)."], "quench_ps": 13.8, "partly_crystallised": false, "density_g_cm3": 3.088, "optical_permittivity_zz": 2.605, "gap_ev": {"r2scan": 3.984, "hse06": 5.111, "dielectric_dependent_pbe0": 7.243, "dielectric_dependent_pbe0_with_vibrations": 6.901}, "cations": {"Al": {"anions_around": 4.306, "median_bond_angstrom": 1.804}, "Ge": {"anions_around": 4.0, "median_bond_angstrom": 1.751}}, "largest_force_left_ev_angstrom": 0.02, "structure_from_learned_potential": {"lattice_angstrom": [[11.428, 0.0, 0.0], [0.0, 11.428, 0.0], [0.0, 0.0, 11.428]], "sites_fractional": [["Al", 0.8786, 0.0392, 0.9143], ["O", 0.8313, 0.8954, 0.8809], ["Al", 0.1867, 0.1706, 0.5324], ["O", 0.3114, 0.8184, 0.6311], ["O", 0.0785, 0.1134, 0.2244], ["O", 0.5148, 0.6196, 0.7484], ["O", 0.3331, 0.5058, 0.2082], ["Al", 0.6664, 0.0634, 0.6297], ["O", 0.4058, 0.4906, 0.9249], ["Al", 0.2464, 0.7157, 0.0186], ["O", 0.5086, 0.3656, 0.5075], ["O", 0.7246, 0.9633, 0.5284], ["O", 0.6947, 0.4402, 0.6685], ["O", 0.681, 0.7135, 0.9176], ["Al", 0.0338, 0.8656, 0.0754], ["O", 0.1998, 0.2794, 0.6667], ["O", 0.8085, 0.814, 0.3908], ["O", 0.3289, 0.7293, 0.3873], ["O", 0.0052, 0.8731, 0.2334], ["O", 0.1656, 0.324, 0.1834], ["O", 0.0011, 0.1001, 0.8324], ["O", 0.7217, 0.7832, 0.683], ["O", 0.9732, 0.0052, 0.0358], ["O", 0.1776, 0.8468, 0.0451], ["O", 0.6522, 0.9257, 0.0513], ["Al", 0.7808, 0.7987, 0.9963], ["Ge", 0.3789, 0.5815, 0.81], ["O", 0.0068, 0.2549, 0.0269], ["Al", 0.3415, 0.2269, 0.7149], ["Al", 0.0272, 0.9465, 0.5421], ["Ge", 0.1227, 0.031, 0.7703], ["O", 0.2741, 0.0753, 0.7862], ["Al", 0.4608, 0.8752, 0.614], ["O", 0.7478, 0.1183, 0.9606], ["O", 0.1263, 0.8847, 0.7984], ["O", 0.3931, 0.7049, 0.0683], ["Al", 0.1738, 0.2171, 0.3082], ["Al", 0.2094, 0.7737, 0.7364], ["O", 0.5695, 0.5029, 0.116], ["O", 0.0807, 0.4238, 0.827], ["O", 0.9536, 0.0174, 0.4232], ["Al", 0.8244, 0.2166, 0.7129], ["Al", 0.0803, 0.9903, 0.3272], ["O", 0.5944, 0.3082, 0.9515], ["Al", 0.6125, 0.5049, 0.2699], ["O", 0.8931, 0.5878, 0.664], ["O", 0.5235, 0.1462, 0.3893], ["O", 0.081, 0.4643, 0.5813], ["Al", 0.6436, 0.1422, 0.2882], ["O", 0.328, 0.2769, 0.3151], ["Al", 0.9978, 0.6136, 0.0722], ["O", 0.7202, 0.0035, 0.2801], ["O", 0.4689, 0.0693, 0.9471], ["Al", 0.9758, 0.3613, 0.9115], ["Al", 0.8104, 0.9705, 0.4035], ["Al", 0.8263, 0.8934, 0.7254], ["Al", 0.7411, 0.2737, 0.9665], ["Al", 0.7991, 0.3399, 0.2537], ["Al", 0.4753, 0.7558, 0.3717], ["O", 0.8428, 0.3014, 0.8516], ["O", 0.7713, 0.7856, 0.1632], ["Al", 0.4371, 0.0733, 0.4932], ["Al", 0.2691, 0.8323, 0.476], ["Al", 0.4486, 0.3443, 0.9094], ["O", 0.3422, 0.17, 0.5647], ["O", 0.4734, 0.31, 0.7423], ["O", 0.5141, 0.8556, 0.7608], ["O", 0.9618, 0.4664, 0.03], ["O", 0.9363, 0.7498, 0.0221], ["O", 0.5901, 0.1595, 0.1445], ["O", 0.5506, 0.7881, 0.5086], ["O", 0.3216, 0.259, 0.8752], ["O", 0.7913, 0.0534, 0.7308], ["O", 0.1033, 0.2742, 0.4416], ["O", 0.5587, 0.356, 0.2737], ["O", 0.1454, 0.6091, 0.0554], ["O", 0.2167, 0.0954, 0.0303], ["Al", 0.0292, 0.3687, 0.1346], ["O", 0.7584, 0.4876, 0.2936], ["Ge", 0.6556, 0.8832, 0.1996], ["Ge", 0.3269, 0.1153, 0.9341], ["Ge", 0.1666, 0.4243, 0.7057], ["O", 0.5252, 0.629, 0.2893], ["O", 0.9378, 0.2553, 0.6277], ["Ge", 0.017, 0.6136, 0.5766], ["Ge", 0.4415, 0.5896, 0.1486], ["O", 0.8748, 0.4355, 0.4756], ["O", 0.2812, 0.6973, 0.854], ["O", 0.9394, 0.8703, 0.6325], ["O", 0.9838, 0.6319, 0.4297], ["O", 0.7461, 0.329, 0.1092], ["O", 0.1112, 0.0568, 0.6163], ["O", 0.1968, 0.0865, 0.3966], ["O", 0.6816, 0.2163, 0.6427], ["O", 0.7619, 0.2213, 0.3359], ["Al", 0.0732, 0.1203, 0.0714], ["Al", 0.8961, 0.7657, 0.2694], ["O", 0.5195, 0.0288, 0.6181], ["O", 0.1229, 0.6875, 0.6473], ["Ge", 0.6049, 0.7398, 0.7895], ["O", 0.72, 0.6249, 0.4913], ["Al", 0.6038, 0.0699, 0.0185], ["O", 0.4151, 0.3133, 0.0743], ["Al", 0.9909, 0.3429, 0.5213], ["Al", 0.7062, 0.7776, 0.5194], ["Al", 0.5685, 0.3265, 0.1133], ["Al", 0.4666, 0.2955, 0.384], ["O", 0.9383, 0.625, 0.2188], ["O", 0.384, 0.9366, 0.4717], ["O", 0.1255, 0.8784, 0.445], ["O", 0.9495, 0.3863, 0.2633], ["Al", 0.9063, 0.5255, 0.3392], ["Ge", 0.7827, 0.5201, 0.5789], ["O", 0.5282, 0.8605, 0.2699], ["Al", 0.5821, 0.3411, 0.6353], ["Al", 0.3159, 0.3604, 0.1808], ["O", 0.2956, 0.5044, 0.704]]}, "structure_after_r2scan": {"lattice_angstrom": [[11.193, -0.146, 0.05], [-0.146, 11.82, -0.206], [0.05, -0.206, 11.293]], "sites_fractional": [["Al", 0.8713, 0.0366, 0.9038], ["O", 0.8246, 0.8941, 0.8686], ["Al", 0.1823, 0.1722, 0.5309], ["O", 0.3133, 0.8244, 0.6296], ["O", 0.0693, 0.1125, 0.221], ["O", 0.5113, 0.6289, 0.7404], ["O", 0.329, 0.502, 0.2038], ["Al", 0.6645, 0.0673, 0.6436], ["O", 0.4136, 0.492, 0.9233], ["Al", 0.2539, 0.7217, 0.0223], ["O", 0.5138, 0.3587, 0.5134], ["O", 0.7359, 0.9632, 0.5543], ["O", 0.6954, 0.4368, 0.6794], ["O", 0.6779, 0.715, 0.9131], ["Al", 0.0384, 0.8691, 0.0664], ["O", 0.1995, 0.2809, 0.6643], ["O", 0.7993, 0.8072, 0.3902], ["O", 0.3224, 0.7252, 0.3879], ["O", 0.0017, 0.876, 0.2254], ["O", 0.1651, 0.3187, 0.1857], ["O", 0.0071, 0.1002, 0.8373], ["O", 0.7278, 0.7713, 0.6733], ["O", 0.968, 0.9996, 0.0282], ["O", 0.1867, 0.8499, 0.046], ["O", 0.6309, 0.9378, 0.0515], ["Al", 0.7922, 0.7933, 0.9814], ["Ge", 0.3809, 0.5813, 0.8122], ["O", 0.0024, 0.257, 0.0293], ["Al", 0.3377, 0.2258, 0.7163], ["Al", 0.0295, 0.947, 0.5376], ["Ge", 0.1254, 0.0295, 0.7688], ["O", 0.2767, 0.0842, 0.783], ["Al", 0.4653, 0.8794, 0.6081], ["O", 0.7479, 0.1201, 0.9655], ["O", 0.1371, 0.8907, 0.8028], ["O", 0.4013, 0.698, 0.0705], ["Al", 0.1705, 0.2135, 0.3048], ["Al", 0.2158, 0.7775, 0.7411], ["O", 0.5713, 0.4959, 0.1168], ["O", 0.0853, 0.4246, 0.83], ["O", 0.9479, 0.0093, 0.4222], ["Al", 0.8304, 0.218, 0.7163], ["Al", 0.0763, 0.9923, 0.3206], ["O", 0.5968, 0.3063, 0.9523], ["Al", 0.6092, 0.5034, 0.2736], ["O", 0.8929, 0.5858, 0.6701], ["O", 0.5227, 0.1463, 0.3891], ["O", 0.0822, 0.4621, 0.5823], ["Al", 0.648, 0.1401, 0.2904], ["O", 0.328, 0.2754, 0.3168], ["Al", 0.0002, 0.6149, 0.074], ["O", 0.7105, 0.9993, 0.2924], ["O", 0.4666, 0.082, 0.9415], ["Al", 0.9801, 0.3615, 0.9156], ["Al", 0.8009, 0.9593, 0.414], ["Al", 0.8174, 0.899, 0.7065], ["Al", 0.7444, 0.2705, 0.9702], ["Al", 0.7985, 0.3444, 0.2608], ["Al", 0.471, 0.7486, 0.3661], ["O", 0.846, 0.3015, 0.854], ["O", 0.7681, 0.8006, 0.1493], ["Al", 0.4338, 0.0715, 0.4911], ["Al", 0.2679, 0.8334, 0.4722], ["Al", 0.4496, 0.3468, 0.911], ["O", 0.3407, 0.168, 0.5633], ["O", 0.4731, 0.3059, 0.7465], ["O", 0.5309, 0.864, 0.7524], ["O", 0.9705, 0.4664, 0.036], ["O", 0.9419, 0.7467, 0.0152], ["O", 0.5885, 0.1635, 0.1496], ["O", 0.5515, 0.7856, 0.5025], ["O", 0.3136, 0.2659, 0.8792], ["O", 0.7949, 0.0615, 0.7439], ["O", 0.1012, 0.2708, 0.4398], ["O", 0.5557, 0.3588, 0.2775], ["O", 0.1499, 0.6197, 0.0593], ["O", 0.2101, 0.0985, 0.0288], ["Al", 0.0315, 0.37, 0.1383], ["O", 0.7577, 0.488, 0.2952], ["Ge", 0.6453, 0.8881, 0.1913], ["Ge", 0.3237, 0.128, 0.9352], ["Ge", 0.1695, 0.4217, 0.7043], ["O", 0.5241, 0.6241, 0.2895], ["O", 0.9412, 0.2574, 0.6251], ["Ge", 0.0222, 0.6074, 0.5838], ["Ge", 0.4421, 0.5814, 0.1428], ["O", 0.8719, 0.4337, 0.4776], ["O", 0.2883, 0.6994, 0.8557], ["O", 0.9485, 0.875, 0.6361], ["O", 0.9894, 0.6267, 0.4372], ["O", 0.7476, 0.3291, 0.114], ["O", 0.1113, 0.0579, 0.6147], ["O", 0.1937, 0.0885, 0.3913], ["O", 0.6842, 0.2146, 0.6497], ["O", 0.7656, 0.2251, 0.3357], ["Al", 0.0618, 0.1216, 0.0657], ["Al", 0.8868, 0.7728, 0.2564], ["O", 0.5174, 0.0312, 0.6164], ["O", 0.1267, 0.6844, 0.6583], ["Ge", 0.6071, 0.7435, 0.7826], ["O", 0.7134, 0.6058, 0.4932], ["Al", 0.5987, 0.0764, 0.0201], ["O", 0.4148, 0.3129, 0.0749], ["Al", 0.9889, 0.3436, 0.517], ["Al", 0.7028, 0.7508, 0.5147], ["Al", 0.5708, 0.3246, 0.1164], ["Al", 0.4682, 0.2905, 0.3879], ["O", 0.9298, 0.6333, 0.2196], ["O", 0.387, 0.935, 0.4657], ["O", 0.1275, 0.8834, 0.4363], ["O", 0.9524, 0.3962, 0.2682], ["Al", 0.9062, 0.5325, 0.3408], ["Ge", 0.7816, 0.5132, 0.5852], ["O", 0.5214, 0.8475, 0.2636], ["Al", 0.5856, 0.335, 0.6412], ["Al", 0.3175, 0.3585, 0.187], ["O", 0.3, 0.5029, 0.7026]]}, "run_times": ["r²SCAN and HSE06 on the channel's crystal in our DFT code (8 atoms): 44 s on 16 vCPUs (Intel Xeon).", "melt and quench of the insulator on the channel with PET-MAD, 10 runs (247 atoms): 576 to 3,037 s each on 16 vCPUs (AMD EPYC, Intel Xeon).", "r²SCAN relaxation of the stack in our DFT code, 10 runs (247 atoms): 176 to 418 s each on 16 vCPUs (AMD EPYC, Intel Xeon).", "melt, quench and vibrations of the glass with PET-MAD, on its energy's gradient, 6 runs (117 atoms): 3,536 to 3,741 s each on 4 vCPUs (AMD EPYC).", "r²SCAN relaxation of the glass in our DFT code, 6 runs (117 atoms): 115 to 601 s each on 16 vCPUs (AMD EPYC, Intel Xeon).", "levels of the glass in our DFT code, once with HSE06 and twice with dielectric-dependent PBE0, 6 runs (117 atoms): 158 to 299 s each on 16 vCPUs (AMD EPYC, Intel Xeon)."]}